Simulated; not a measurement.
{"formula": "MgCuIn3", "space_group": "P2_1/c", "property": "orbital make-up of the electronic states", "method": {"name": "r²SCAN, with Löwdin's projections of the states", "program": "our DFT code", "known_error": "In our tests on 61 crystals, our DFT code and VASP agreed within 0.05 eV on a centre and 1 point on a share nine times in ten, but another choice of orbitals often changes a share by 10 to 60% of itself, and typically moves a centre by 0.1 eV, or by 0.3 for an early metal's d and 0.7 for a metal's p."}, "notes": ["Our DFT code projects the states on free atoms' orbitals, made orthogonal by Löwdin's method, and our own script averages over energy, so counts and shares are approximate.", "A shell's centre is the mean energy of the middle 80% of its filled states, over all its element's atoms, and its marks are the means around their 10% and 90% points. Its count includes its share of the bonds, so a formally empty shell has one too.", "Energies are from the Fermi level, and states are counted down to −12 eV, or −17 for In 5s and In 5p. A shell may have gaps between its marks, so its centre is a mean and needn't be a level. Weight in a distant band can pull a mark far out, and the centre too.", "Densities of states are of both spins, and are converged to about 5%, except beside narrow peaks and in dips. Those at the Fermi level are averaged over about 0.1 eV, so beside a steep edge they take in its tail.", "The rest of the states lies in shells that aren't named, such as most elements' outer s, or in no orbital, as between the atoms. Most metals' empty p shells aren't projected on, so their neighbours' counts and shares take in part of that weight.", "These states are calculated without spin–orbit coupling, which would split In 5p."], "values": {"filled_shells": {"Cu 3d": {"electrons_per_atom": 9.8, "centre_eV": -3.42, "lower_mark_eV": -4.0, "upper_mark_eV": -2.7}, "In 5s": {"electrons_per_atom": 1.3, "centre_eV": -5.16, "lower_mark_eV": -8.7, "upper_mark_eV": -1.2}, "In 5p": {"electrons_per_atom": 2.2, "centre_eV": -3.43, "lower_mark_eV": -7.6, "upper_mark_eV": -0.6}}, "states_at_the_fermi_level_per_eV_per_atom": 0.3, "mean_states_per_eV_per_atom_in_ranges_from_the_fermi_level": {"−1.5 to 0 eV": 0.36, "−0.3 to 0 eV": 0.34, "0 to 0.3 eV": 0.32, "0 to 1.5 eV": 0.36}, "shares_at_the_fermi_level_percent": {"In 5p": 60, "In 5s": 21, "Cu 3d": 4, "the rest": 15}, "states_at_the_fermi_level_per_eV_per_atom_of_its_element": {"Cu 3d": 0.067, "In 5s": 0.1, "In 5p": 0.3}}, "structure": {"cell": {"a": 8.034, "b": 5.809, "c": 9.406, "beta": 107.26}, "sites": [["Mg", "4e", 0.1229, 0.2469, 0.1556], ["Cu", "4e", 0.1967, 0.0018, 0.4202], ["In", "4e", 0.1295, 0.7454, 0.1583], ["In", "4e", 0.3064, 0.0192, 0.9531], ["In", "4e", 0.4947, 0.5024, 0.1684]], "relaxed_in": "r²SCAN", "starting_structure": "a calculated one from the Alexandria database"}, "ground_state": {"method": "r²SCAN", "program": "our DFT code", "energy_above_hull_meV_per_atom": 62, "magnetic_order": "none"}, "notes_on_the_results": {"notes": ["Within 1.5 eV of the Fermi level the density of states, per eV and atom and averaged over about 0.1 eV, is highest (0.40) at +1.45 eV. Within 1.5 eV of the Fermi level it is lowest (0.30) at the Fermi level."]}, "run_times": {"this_property": ["Our DFT code, r²SCAN single point with density of states (20 atoms, 120 k-points, 864-point k-mesh for the density of states): 4.0 min on 16 vCPUs (Intel Xeon)."]}}